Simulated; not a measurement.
{"formula": "Mn3O4F2", "space_group": "P-1", "property": "effective masses", "method": {"name": "r²SCAN+U without spin–orbit coupling or phonons, as the bare bands' conductivity masses, averaged over each edge's carriers at 300 K", "program": "The DFT code and BoltzTraP2 26.3.1"}, "notes": ["A carrier's mass is the harmonic mean over directions.", "The distance to the next band is the least at one k-point, among the states within 0.1 eV of the edge.", "The moments are held in their order, which a real crystal may have lost at 300 K. Another order, even of nearly the same energy, can halve or double a heavy mass.", "These masses can depend strongly on the U, and with the same U two codes differed by a quarter in one of our tests. Real carriers in such a crystal may hop as small polarons, which are left out.", "The remaining notes are on the crystal's structure and ground state.", "In our tests on oxides, the gap in r²SCAN with a U missed measured ones by 0.5 eV on average, and was about as often too wide as too narrow.", "r²SCAN+U can choose the wrong magnetic order, or give one to a crystal that really has none."], "caution": "Some of these results are doubtful; see the notes after them.", "values": {"electron_mass_mₑ": 1.6, "electron_masses_by_direction_mₑ": {"at 11° from [101]": 1.2, "at 25° from [10−1]": 1.5, "at 18° from the normal to the ac plane": 2.5}, "electron_density_of_states_mass_mₑ": 1.7, "effective_density_of_conduction_states_at_300_K_per_cm3": 5.5e+19, "distance_to_the_next_conduction_band_of_its_spin_eV": 0.52, "hole_mass_mₑ": 3.8, "hole_masses_by_direction_mₑ": {"at 3° from [1−10]": 1.7, "at 3° from [11−1]": 6.1, "at 12° from [111]": 46}, "hole_density_of_states_mass_mₑ": 6.4, "effective_density_of_valence_states_at_300_K_per_cm3": 4e+20, "distance_to_the_next_valence_band_of_its_spin_eV": 0.02}, "structure": {"cell": {"a": 5.407, "b": 5.437, "c": 6.884, "alpha": 74.39, "beta": 73.78, "gamma": 75.99}, "sites": [["Mn", "1a", 0, 0, 0], ["Mn", "1b", 0, 0, 0.5], ["Mn", "2i", 0.3057, 0.3451, 0.1735], ["Mn", "2i", 0.3101, 0.3591, 0.6673], ["O", "2i", 0.0362, 0.6521, 0.6649], ["O", "2i", 0.0889, 0.125, 0.7008], ["O", "2i", 0.2118, 0.2569, 0.9603], ["O", "2i", 0.4275, 0.4352, 0.3748], ["F", "2i", 0.337, 0.7091, 0.9819], ["F", "2i", 0.4008, 0.9387, 0.3268]], "relaxed_in": "r²SCAN+U (U = 1.7 eV on Mn)", "starting_structure": "a calculated one from the Materials Project"}, "ground_state": {"method": "r²SCAN+U", "program": "dft", "energy_above_hull_meV_per_atom": 34, "magnetic_order": "antiferromagnetic"}, "notes_on_the_results": {"notes": ["The gap of these bands, 0.97 eV, is well under HSE06's, 2.27, but HSE06 can overstate the gaps of such compounds, so either may be the nearer.", "The magnetic cell is twice as large as the crystal's primitive cell. That folds the bands, so the next band can be the same one, brought from another wavevector."], "on_the_method": {"known_error": "We have no test on magnets or on bands as narrow as its holes', whose masses depend strongly on the functional and the U, and whose real carriers often hop as small polarons."}}, "run_times": {"this_property": ["r²SCAN+U single point with band energies, 5 runs (36 atoms, 144 k-points, spin-polarised): from 52 s (bands at 74 k-points) to 3.3 min (bands at 320 k-points) on 16 vCPUs (AMD EPYC), summing to 11 min.", "BoltzTraP2, band interpolation and Boltzmann transport (36 atoms, 16 bands, 596 irreducible k-points): 14 s on 4 vCPUs (AMD EPYC).", "Together these used 3.0 vCPU-hours."]}}